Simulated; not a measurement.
{"series": "A free film of hexagonal (P-3m1) La2O3 with (0001) faces, at its crystal's own lattice, bare", "what_changes": "the thickness", "about": "These values are gathered from the members' own records, and the series may have further members that aren't given here. A pair of members is compared in the methods that have both. The methods disagree on it if two put it in opposite orders, each by more than any stated margin, and it's otherwise too close to tell if one is within that margin. Signs are counted likewise. A percentage is null where the mean size is within the margin. Agreement between methods doesn't show that they're right.", "quantities": [{"quantity": "the mean surface energy of its two faces, in J/m²", "methods_and_checks": ["Single points, in VASP unless another code is named, on r²SCAN+rVV10 structures that the learned potential PET-MAD searched, at 0 K with static nuclei. One-shot HSE06 is HSE06's energy and levels on r²SCAN+rVV10's orbitals, without self-consistency. r²SCAN+rVV10's bare surface energies, as means over Wulff shapes, against 17 measured on oxides, nearly all by calorimetry on powders: 28% off on average (our mark is 25%), and 7 are too large in size; the changes between them are 79% off (mark 50%), and 37 of 49 go the right way. This missed our marks. The measurements disagree too: monoclinic ZrO2 has 3.45 J/m² by its heat of solution (Radha et al., 2009), and 1.93 by that of adsorbing water (Drazin and Castro, 2015). r²SCAN+rVV10's shifts of the outer atoms, against 18 from diffraction on TiO2, Al2O3, MgO and ZnO: 64% off on average (our mark is 40%), and 12 are too large in size; 16 of 18 have the right sign. This missed our marks. A search with twice the effort, from another seed, found a lower form, by over 0.02 J/m², in 0 of 40 bare films that keep their phase. The largest gain was 0.00 J/m², or 0% of their mean surface energy. The records give the forms so found, but a film with no such start may have missed as much."], "members": [{"member": "2 layers", "r²SCAN+rVV10": 0.965, "r²SCAN": 0.793, "PBEsol": 0.794, "LDA": 0.965, "one-shot HSE06": 0.724, "HSE06": 0.725}, {"member": "4 layers", "r²SCAN+rVV10": 0.973, "r²SCAN": 0.791, "PBEsol": 0.794, "LDA": 0.966, "one-shot HSE06": 0.722, "HSE06": 0.725}, {"member": "6 layers", "r²SCAN+rVV10": 0.975, "r²SCAN": 0.792, "PBEsol": 0.792, "LDA": 0.963, "one-shot HSE06": 0.722, "HSE06": 0.725}, {"member": "8 layers", "r²SCAN+rVV10": 0.974, "r²SCAN": 0.79, "PBEsol": 0.794, "LDA": 0.968, "one-shot HSE06": 0.719, "HSE06": 0.723}], "agreement": {"margin": 0.02, "all methods": {"on_each_member's_sign": {"agree": 4, "disagree": 0}, "on_each_pair's_order": {"agree": 0, "disagree": 0, "too_close_to_tell": 6}}, "r²SCAN against r²SCAN+rVV10": {"on_each_member's_sign": {"agree": 4, "disagree": 0}, "on_each_pair's_order": {"agree": 0, "disagree": 0, "too_close_to_tell": 6}, "mean_difference": -0.18, "mean_absolute_difference_as_percent_of_the_mean_size": 18.5, "mean_absolute_difference_in_changes_between_members_as_percent_of_their_mean_size": null}, "PBEsol against r²SCAN+rVV10": {"on_each_member's_sign": {"agree": 4, "disagree": 0}, "on_each_pair's_order": {"agree": 0, "disagree": 0, "too_close_to_tell": 6}, "mean_difference": -0.178, "mean_absolute_difference_as_percent_of_the_mean_size": 18.3, "mean_absolute_difference_in_changes_between_members_as_percent_of_their_mean_size": null}, "LDA against r²SCAN+rVV10": {"on_each_member's_sign": {"agree": 4, "disagree": 0}, "on_each_pair's_order": {"agree": 0, "disagree": 0, "too_close_to_tell": 6}, "mean_difference": -0.00625, "mean_absolute_difference_as_percent_of_the_mean_size": 0.6, "mean_absolute_difference_in_changes_between_members_as_percent_of_their_mean_size": null}, "one-shot HSE06 against r²SCAN+rVV10": {"on_each_member's_sign": {"agree": 4, "disagree": 0}, "on_each_pair's_order": {"agree": 0, "disagree": 0, "too_close_to_tell": 6}, "mean_difference": -0.25, "mean_absolute_difference_as_percent_of_the_mean_size": 25.7, "mean_absolute_difference_in_changes_between_members_as_percent_of_their_mean_size": null}, "HSE06 against r²SCAN+rVV10": {"on_each_member's_sign": {"agree": 4, "disagree": 0}, "on_each_pair's_order": {"agree": 0, "disagree": 0, "too_close_to_tell": 6}, "mean_difference": -0.247, "mean_absolute_difference_as_percent_of_the_mean_size": 25.4, "mean_absolute_difference_in_changes_between_members_as_percent_of_their_mean_size": null}}}, {"quantity": "the film's energy over the compound's usual crystal, in meV per cation", "methods_and_checks": ["Single points, in VASP unless another code is named, on r²SCAN+rVV10 structures that the learned potential PET-MAD searched, at 0 K with static nuclei. One-shot HSE06 is HSE06's energy and levels on r²SCAN+rVV10's orbitals, without self-consistency. r²SCAN+rVV10's bare surface energies, as means over Wulff shapes, against 17 measured on oxides, nearly all by calorimetry on powders: 28% off on average (our mark is 25%), and 7 are too large in size; the changes between them are 79% off (mark 50%), and 37 of 49 go the right way. This missed our marks. The measurements disagree too: monoclinic ZrO2 has 3.45 J/m² by its heat of solution (Radha et al., 2009), and 1.93 by that of adsorbing water (Drazin and Castro, 2015). r²SCAN+rVV10's shifts of the outer atoms, against 18 from diffraction on TiO2, Al2O3, MgO and ZnO: 64% off on average (our mark is 40%), and 12 are too large in size; 16 of 18 have the right sign. This missed our marks. A search with twice the effort, from another seed, found a lower form, by over 0.02 J/m², in 0 of 40 bare films that keep their phase. The largest gain was 0.00 J/m², or 0% of their mean surface energy. The records give the forms so found, but a film with no such start may have missed as much."], "members": [{"member": "2 layers", "r²SCAN+rVV10": 804.9, "r²SCAN": 661.3, "PBEsol": 662.1, "LDA": 804.5, "one-shot HSE06": 603.4, "HSE06": 604.8}, {"member": "4 layers", "r²SCAN+rVV10": 405.8, "r²SCAN": 329.9, "PBEsol": 331.0, "LDA": 402.9, "one-shot HSE06": 301.1, "HSE06": 302.1}, {"member": "6 layers", "r²SCAN+rVV10": 270.8, "r²SCAN": 220.1, "PBEsol": 220.2, "LDA": 267.5, "one-shot HSE06": 200.7, "HSE06": 201.5}, {"member": "8 layers", "r²SCAN+rVV10": 203.1, "r²SCAN": 164.6, "PBEsol": 165.5, "LDA": 201.7, "one-shot HSE06": 149.8, "HSE06": 150.8}], "agreement": {"margin": 3.0, "all methods": {"on_each_member's_sign": {"agree": 4, "disagree": 0}, "on_each_pair's_order": {"agree": 6, "disagree": 0}}, "r²SCAN against r²SCAN+rVV10": {"on_each_member's_sign": {"agree": 4, "disagree": 0}, "on_each_pair's_order": {"agree": 6, "disagree": 0}, "mean_difference": -77.2, "mean_absolute_difference_as_percent_of_the_mean_size": 18.3, "mean_absolute_difference_in_changes_between_members_as_percent_of_their_mean_size": 17.5}, "PBEsol against r²SCAN+rVV10": {"on_each_member's_sign": {"agree": 4, "disagree": 0}, "on_each_pair's_order": {"agree": 6, "disagree": 0}, "mean_difference": -76.4, "mean_absolute_difference_as_percent_of_the_mean_size": 18.2, "mean_absolute_difference_in_changes_between_members_as_percent_of_their_mean_size": 17.5}, "LDA against r²SCAN+rVV10": {"on_each_member's_sign": {"agree": 4, "disagree": 0}, "on_each_pair's_order": {"agree": 6, "disagree": 0}, "mean_difference": -2.0, "mean_absolute_difference_as_percent_of_the_mean_size": 0.5, "mean_absolute_difference_in_changes_between_members_as_percent_of_their_mean_size": 0.5}, "one-shot HSE06 against r²SCAN+rVV10": {"on_each_member's_sign": {"agree": 4, "disagree": 0}, "on_each_pair's_order": {"agree": 6, "disagree": 0}, "mean_difference": -107.0, "mean_absolute_difference_as_percent_of_the_mean_size": 25.5, "mean_absolute_difference_in_changes_between_members_as_percent_of_their_mean_size": 24.7}, "HSE06 against r²SCAN+rVV10": {"on_each_member's_sign": {"agree": 4, "disagree": 0}, "on_each_pair's_order": {"agree": 6, "disagree": 0}, "mean_difference": -106.0, "mean_absolute_difference_as_percent_of_the_mean_size": 25.3, "mean_absolute_difference_in_changes_between_members_as_percent_of_their_mean_size": 24.6}}}, {"quantity": "the film's gap, in eV", "methods_and_checks": ["Single points, in VASP unless another code is named, on r²SCAN+rVV10 structures that the learned potential PET-MAD searched, at 0 K with static nuclei. One-shot HSE06 is HSE06's energy and levels on r²SCAN+rVV10's orbitals, without self-consistency. The crystals' ionisation energies in HSE06, one-shot or self-consistent, against 9 from photoemission on oxides and GaN: 7% off on average (our mark is 10%), and 3 are too large in size; the changes between them are 71% off (mark 50%), and 24 of 27 go the right way. This missed our marks. A search with twice the effort, from another seed, found a lower form, by over 0.02 J/m², in 0 of 40 bare films that keep their phase. The largest gain was 0.00 J/m², or 0% of their mean surface energy. The records give the forms so found, but a film with no such start may have missed as much. One-shot gaps are wider than self-consistent ones by 10% in TiO2, 32% in CeO2, and within 5% of them in our other compounds that had both."], "members": [{"member": "2 layers", "r²SCAN+rVV10": 4.36, "one-shot HSE06": 5.23, "HSE06": 5.11}, {"member": "4 layers", "r²SCAN+rVV10": 4.49, "one-shot HSE06": 5.44, "HSE06": 5.32}, {"member": "6 layers", "r²SCAN+rVV10": 4.39, "one-shot HSE06": 5.46, "HSE06": 5.32}, {"member": "8 layers", "r²SCAN+rVV10": 4.34, "one-shot HSE06": 5.46, "HSE06": 5.3}], "agreement": {"margin": 0.05, "all methods": {"on_each_member's_sign": {"agree": 4, "disagree": 0}, "on_each_pair's_order": {"agree": 1, "disagree": 0, "too_close_to_tell": 5}}, "one-shot HSE06 against r²SCAN+rVV10": {"on_each_member's_sign": {"agree": 4, "disagree": 0}, "on_each_pair's_order": {"agree": 1, "disagree": 0, "too_close_to_tell": 5}, "mean_difference": 1.0, "mean_absolute_difference_as_percent_of_the_mean_size": 22.8, "mean_absolute_difference_in_changes_between_members_as_percent_of_their_mean_size": 181.2}, "HSE06 against r²SCAN+rVV10": {"on_each_member's_sign": {"agree": 4, "disagree": 0}, "on_each_pair's_order": {"agree": 1, "disagree": 0, "too_close_to_tell": 5}, "mean_difference": 0.868, "mean_absolute_difference_as_percent_of_the_mean_size": 19.7, "mean_absolute_difference_in_changes_between_members_as_percent_of_their_mean_size": 152.1}}}, {"quantity": "the crystal's ionisation energy through the film's faces, as their mean, in eV", "methods_and_checks": ["Single points, in VASP unless another code is named, on r²SCAN+rVV10 structures that the learned potential PET-MAD searched, at 0 K with static nuclei. One-shot HSE06 is HSE06's energy and levels on r²SCAN+rVV10's orbitals, without self-consistency. The crystals' ionisation energies in HSE06, one-shot or self-consistent, against 9 from photoemission on oxides and GaN: 7% off on average (our mark is 10%), and 3 are too large in size; the changes between them are 71% off (mark 50%), and 24 of 27 go the right way. This missed our marks. A search with twice the effort, from another seed, found a lower form, by over 0.02 J/m², in 0 of 40 bare films that keep their phase. The largest gain was 0.00 J/m², or 0% of their mean surface energy. The records give the forms so found, but a film with no such start may have missed as much. One-shot gaps are wider than self-consistent ones by 10% in TiO2, 32% in CeO2, and within 5% of them in our other compounds that had both."], "members": [{"member": "2 layers", "r²SCAN+rVV10": 6.03, "one-shot HSE06": 6.76, "HSE06": 6.7}, {"member": "4 layers", "r²SCAN+rVV10": 5.67, "one-shot HSE06": 6.4, "HSE06": 6.29}, {"member": "6 layers", "r²SCAN+rVV10": 5.66, "one-shot HSE06": 6.39, "HSE06": 6.29}, {"member": "8 layers", "r²SCAN+rVV10": 5.66, "one-shot HSE06": 6.4, "HSE06": 6.29}], "agreement": {"margin": 0.05, "all methods": {"on_each_member's_sign": {"agree": 4, "disagree": 0}, "on_each_pair's_order": {"agree": 3, "disagree": 0, "too_close_to_tell": 3}}, "one-shot HSE06 against r²SCAN+rVV10": {"on_each_member's_sign": {"agree": 4, "disagree": 0}, "on_each_pair's_order": {"agree": 3, "disagree": 0, "too_close_to_tell": 3}, "mean_difference": 0.732, "mean_absolute_difference_as_percent_of_the_mean_size": 12.7, "mean_absolute_difference_in_changes_between_members_as_percent_of_their_mean_size": 2.7}, "HSE06 against r²SCAN+rVV10": {"on_each_member's_sign": {"agree": 4, "disagree": 0}, "on_each_pair's_order": {"agree": 3, "disagree": 0, "too_close_to_tell": 3}, "mean_difference": 0.637, "mean_absolute_difference_as_percent_of_the_mean_size": 11.1, "mean_absolute_difference_in_changes_between_members_as_percent_of_their_mean_size": 13.4}}}, {"quantity": "the mean surface stress, in N/m", "methods_and_checks": ["Single points, in VASP unless another code is named, on r²SCAN+rVV10 structures that the learned potential PET-MAD searched, at 0 K with static nuclei. One-shot HSE06 is HSE06's energy and levels on r²SCAN+rVV10's orbitals, without self-consistency. It hasn't been checked against measurements. A search with twice the effort, from another seed, found a lower form, by over 0.02 J/m², in 0 of 40 bare films that keep their phase. The largest gain was 0.00 J/m², or 0% of their mean surface energy. The records give the forms so found, but a film with no such start may have missed as much."], "members": [{"member": "2 layers", "r²SCAN+rVV10": 2.96}, {"member": "4 layers", "r²SCAN+rVV10": 3.04}, {"member": "6 layers", "r²SCAN+rVV10": 3.02}, {"member": "8 layers", "r²SCAN+rVV10": 3.03}]}]}